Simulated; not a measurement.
{"formula": "PtInGe", "space_group": "P4/nmm", "property": "electric field gradients and quadrupole couplings", "method": {"name": "r²SCAN", "program": "our DFT code", "known_error": "In our tests on 74 crystals, 83 quadrupole couplings of various elements lay typically 10% from the measured ones, and within 25% four times in five, though small ones can be far off."}, "notes": ["The gradients are for atoms at rest. Vzz is the tensor's principal value of largest size. A coupling is the size of eQVzz/h, for the isotope's tabulated quadrupole moment Q (Stone, IAEA, INDC(NDS)-0833, 2021). The gradients are calculated with harder PAW data than usual, which can change the gradients at elements other than Pt by about a tenth.", "Spin–orbit coupling is left out, which can move the gradients at and beside Pt and In. In our tests it moved some heavy elements' by next to nothing, and Bi's in Bi₂Se₃ by over half.", "The gradient at Pt is what is left of large parts that cancel. In our repeats of gradients over 0.3 × 10²¹ V/m² that passed our other checks, our DFT code's and VASP's sizes differed by over a quarter at 3 of 36 sites of Pd and 12 of 55 of Pt."], "caution": "Some of these results are doubtful; see the notes after them.", "values": {"sites": {"In": {"Vzz_1e21_V_per_m2": 1.45, "asymmetry": 0.0, "isotope": "115In", "quadrupole_coupling_size_MHz": 27.1, "highest_NQR_line_MHz": 4.51}, "Ge": {"Vzz_1e21_V_per_m2": -0.63, "asymmetry": 0.0, "isotope": "73Ge", "quadrupole_coupling_size_MHz": 2.97, "highest_NQR_line_MHz": 0.495}}}, "structure": {"origin_choice": 2, "cell": {"a": 4.404, "c": 6.167}, "sites": [["Pt", "2c", 0.25, 0.25, 0.2812], ["In", "2a", 0.75, 0.25, 0], ["Ge", "2b", 0.75, 0.25, 0.5]], "relaxed_in": "r²SCAN", "starting_structure": "a calculated one from the Alexandria database"}, "ground_state": {"method": "r²SCAN", "program": "our DFT code", "energy_above_hull_meV_per_atom": 24, "magnetic_order": "none"}, "notes_on_the_results": {"notes": ["At Pt, a coarser mesh of k-points changes the gradient by 19%.", "By Löwdin's projections, Pt's d orbitals hold 9.00 electrons, and dxy + dx²−y² − (dxz + dyz)/2 − dz² is −0.02, with z along the axis of Vzz. These counts move charge from anions to cations, so they compare only between sites with like neighbours, and to about 0.03 electron. A positive imbalance makes Vzz more positive, but uneven p orbitals, which aren't counted, often outweigh it.", "At In and Ge, a coarser mesh of k-points may change the gradient by up to a quarter, or by 0.04 × 10²¹ V/m² where it is small."]}, "run_times": {"this_property": ["Our DFT code, r²SCAN single point with electric field gradients (6 atoms, 3,380 k-points, 800 eV cutoff): 21 s on 16 vCPUs (AMD EPYC).", "Our DFT code, r²SCAN single point with electric field gradients (6 atoms, 1,536 k-points, 800 eV cutoff): 45 s on 4 vCPUs (AMD EPYC).", "Our DFT code, r²SCAN single point (6 atoms, 720 k-points): 17 s on 4 vCPUs (AMD EPYC).", "Together these used 9.7 vCPU-minutes."]}}